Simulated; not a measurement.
{"pair": "Be–Ba", "atomic_numbers": [4, 56], "series": ["Short-range repulsion between Be and another atom", "Short-range repulsion between Ba and another atom"], "about": "The energy of two neutral atoms as they're pushed together, over that of the separate atoms in the same method. It sets how an ion scatters and slows in plasma etching, sputtering and implantation. Each value is that of the lowest electronic state found with the nuclei at rest. A real collision can be too fast to stay in that state, and can eject electrons, and in a solid the neighbours change the last few eV.", "method": "All-electron calculations in PySCF, spin-unrestricted, with scalar relativity (spin-free X2C), Gaussian nuclei, density fitting and no spin–orbit coupling. The basis is Dyall's uncontracted all-electron triple-zeta one, to which we added even-tempered diffuse functions, and d and f functions in its gaps. It has no counterpoise correction. Of the functionals, r²SCAN is the main one, and only ωB97M-V has a term for dispersion.", "search": "At each distance r²SCAN searched the spins and the numbers of filled σ, π, δ and φ orbitals, in the like double-zeta basis, with real orbitals and the symmetry C2v. It moved one electron at a time, tried the neighbouring distances' configurations and orbitals, and tried opposite spins on the two atoms. The other methods ranked up to twelve of its configurations within 2 eV of its lowest, in that basis. Its own lowest few and each of theirs were then run in the triple-zeta basis, where each method gives its lowest. They all start from r²SCAN's orbitals, so they can miss a state that it puts higher or lacks, as where Hartree–Fock would part the two spins further, or slide into another of the same symmetry. No solution's stability was tested, so one may be a saddle point, and too high. For each free atom, up to eight within 2 eV were run in every method. A d-block atom was also run from every high-spin filling of its s and d orbitals, and of their hybrids. Under about 100 eV, Hartree–Fock then made a like search of its own for the pair, and gives the lower of its two results. MP2 and CCSD(T) weren't run on that search's states.", "correlated_methods": "CCSD(T) is unrestricted MP2 in the triple-zeta basis, plus the difference between CCSD(T) and MP2 in the double-zeta one, without its highest empty orbitals. For the pair it's the lowest over the configurations that are lowest in r²SCAN, ωB97M-V or MP2. A run with an amplitude over 0.6 has broken down, and isn't counted, for the pair or for an atom. CCSD(T) also needs the same Hartree–Fock determinant in both bases. So under 100 eV it isn't given where a jump in the difference between their MP2 correlation energies suggests otherwise, as at about 0.2% of points. MP2 and CCSD(T) correlate the outer 32 of the 60 electrons, and are given only at distances where a gap still lies between those and the rest. In MP2 tests of four heavy pairs that freeze shallow shells, that raised the repulsion by up to 4% at 20 to 110 eV, and by up to 16% at a few eV.", "formulas": "ZBL, Kr–C and Molière aren't calculations of this pair. They're the general screened Coulomb formulas that simulators of sputtering and implantation use, with the last two on Firsov's screening length, as in SDTrimSP's manual (Mutzke et al., report IPP 2019-02).", "numerical_checks": "A sample of 89 pairs was searched again, about twice as widely. Atoms with open d shells are the hardest to search, and there is one such atom in 39 of those pairs, and two in 14. Of the sample's 1845 distances, the second search was over 0.05 eV lower at 5 (at worst by 0.08 eV, for Mg–La at 2.2 Å, or 4% of its energy of 2.11 eV), and the first at 4 (at worst by 0.12 eV, for Br–Zr at 2 Å, or 7.1% of its energy of -1.67 eV). At 24 test geometries of 12 pairs, a much finer grid, exact integrals on the same density, and dropping fewer nearly dependent functions each moved r²SCAN's repulsion by at most 0.004 eV, and at most 0.7%.", "lab_check": "This sort of pair hasn't been checked against measurements, which we have only for pairs of noble gases. Pairs of noble gases missed our check against 26 curves of 14 pairs, which were fitted to the scattering of fast beams between 1954 and 1974, and mostly come from one review (Leonas, Sov. Phys. Usp. 15, 266 (1973)). At the middles of those curves, from 0.4 to 78 eV, r²SCAN's closest approach is off by a mean 5.4% (the mark was 5%, the signed mean is +3.7% and the worst 13%), CCSD(T)'s by 5.4% and the ZBL formula's by 9.7%. In its changes between pairs, of a mean 0.61 Å, r²SCAN is off by 21% (the mark was a third), with the right sign in 219 of the 222 over 0.1 Å.", "doubts": ["Some of these results are doubtful; see the notes after them."], "free_atoms_in_r²SCAN": {"Be": {"spin": 0, "highest_filled_level_eV": -5.75}, "Ba": {"spin": 0, "highest_filled_level_eV": -3.21}}, "energies_eV": [{"distance_Å": 0.125, "r²SCAN": 10145.5, "LDA": 10137.4, "PBE0": 10144.6, "ωB97M-V": 10146.9, "Hartree–Fock": 10156.7, "MP2": 10150.4, "CCSD(T)": 10150.9, "ZBL": 10448.2, "Kr–C": 10118.8, "Molière": 9693.0}, {"distance_Å": 0.15, "r²SCAN": 7408.2, "LDA": 7399.9, "PBE0": 7407.3, "ωB97M-V": 7409.6, "Hartree–Fock": 7420.8, "MP2": 7412.6, "CCSD(T)": 7413.7, "ZBL": 7567.6, "Kr–C": 7303.2, "Molière": 7009.6}, {"distance_Å": 0.2, "r²SCAN": 4334.2, "LDA": 4326.0, "PBE0": 4333.9, "ωB97M-V": 4335.9, "Hartree–Fock": 4346.3, "MP2": 4338.4, "CCSD(T)": 4340.0, "ZBL": 4363.1, "Kr–C": 4208.3, "Molière": 4073.8}, {"distance_Å": 0.25, "r²SCAN": 2709.2, "LDA": 2702.4, "PBE0": 2709.6, "ωB97M-V": 2710.9, "Hartree–Fock": 2720.4, "MP2": 2712.6, "CCSD(T)": 2714.4, "ZBL": 2731.2, "Kr–C": 2645.4, "Molière": 2606.9}, {"distance_Å": 0.3, "r²SCAN": 1791.2, "LDA": 1785.3, "PBE0": 1791.4, "ωB97M-V": 1792.6, "Hartree–Fock": 1801.2, "MP2": 1794.1, "CCSD(T)": 1795.3, "ZBL": 1806.7, "Kr–C": 1759.2, "Molière": 1780.4}, {"distance_Å": 0.35, "r²SCAN": 1248.3, "LDA": 1243.0, "PBE0": 1248.7, "ωB97M-V": 1250.0, "Hartree–Fock": 1258.4, "MP2": 1251.7, "CCSD(T)": 1252.5, "ZBL": 1244.8, "Kr–C": 1217.2, "Molière": 1273.0}, {"distance_Å": 0.4, "r²SCAN": 908.4, "LDA": 903.2, "PBE0": 908.7, "ωB97M-V": 910.0, "Hartree–Fock": 916.8, "MP2": 911.7, "CCSD(T)": 912.1, "ZBL": 885.4, "Kr–C": 867.8, "Molière": 940.9}, {"distance_Å": 0.45, "r²SCAN": 678.9, "LDA": 674.5, "PBE0": 679.3, "ωB97M-V": 680.6, "Hartree–Fock": 687.6, "MP2": 682.5, "CCSD(T)": 682.9, "ZBL": 646.2, "Kr–C": 633.6, "Molière": 712.4}, {"distance_Å": 0.5, "r²SCAN": 515.4, "LDA": 511.4, "PBE0": 516.1, "ωB97M-V": 517.3, "Hartree–Fock": 524.1, "MP2": 519.1, "CCSD(T)": 519.6, "ZBL": 481.7, "Kr–C": 471.8, "Molière": 549.4}, {"distance_Å": 0.6, "r²SCAN": 306.0, "LDA": 302.7, "PBE0": 306.8, "ωB97M-V": 308.1, "Hartree–Fock": 313.6, "MP2": 309.2, "CCSD(T)": 309.9, "ZBL": 281.5, "Kr–C": 274.3, "Molière": 339.5}, {"distance_Å": 0.7, "r²SCAN": 189.8, "LDA": 187.1, "PBE0": 190.6, "ωB97M-V": 191.5, "Hartree–Fock": 196.9, "MP2": 192.6, "CCSD(T)": 193.1, "ZBL": 173.3, "Kr–C": 167.6, "Molière": 217.3}, {"distance_Å": 0.8, "r²SCAN": 123.9, "LDA": 121.8, "PBE0": 124.7, "ωB97M-V": 125.5, "Hartree–Fock": 129.8, "MP2": 126.4, "CCSD(T)": 126.8, "ZBL": 110.8, "Kr–C": 106.4, "Molière": 142.4}, {"distance_Å": 0.9, "r²SCAN": 84.34, "LDA": 82.7, "PBE0": 84.97, "ωB97M-V": 85.77, "Hartree–Fock": 89.12, "MP2": 86.52, "CCSD(T)": 86.84, "ZBL": 72.97, "Kr–C": 69.62, "Molière": 94.92}, {"distance_Å": 1.0, "r²SCAN": 58.47, "LDA": 57.17, "PBE0": 59.0, "ωB97M-V": 59.78, "Hartree–Fock": 62.44, "MP2": 60.39, "CCSD(T)": 60.68, "ZBL": 49.21, "Kr–C": 46.62, "Molière": 64.1}, {"distance_Å": 1.1, "r²SCAN": 40.55, "LDA": 39.42, "PBE0": 41.0, "ωB97M-V": 41.75, "Hartree–Fock": 43.82, "MP2": 42.25, "CCSD(T)": 42.41, "ZBL": 33.85, "Kr–C": 31.78, "Molière": 43.73}, {"distance_Å": 1.2, "r²SCAN": 27.97, "LDA": 27.02, "PBE0": 28.37, "ωB97M-V": 29.03, "Hartree–Fock": 30.65, "MP2": 29.53, "CCSD(T)": 29.58, "ZBL": 23.69, "Kr–C": 21.98, "Molière": 30.09}, {"distance_Å": 1.3, "r²SCAN": 19.25, "LDA": 18.5, "PBE0": 19.63, "ωB97M-V": 20.27, "Hartree–Fock": 21.48, "MP2": 20.74, "CCSD(T)": 20.74, "ZBL": 16.82, "Kr–C": 15.38, "Molière": 20.84}, {"distance_Å": 1.4, "r²SCAN": 13.31, "LDA": 12.76, "PBE0": 13.69, "ωB97M-V": 14.33, "Hartree–Fock": 15.18, "MP2": 14.77, "CCSD(T)": 14.72, "ZBL": 12.12, "Kr–C": 10.86, "Molière": 14.53}, {"distance_Å": 1.5, "r²SCAN": 9.293, "LDA": 8.926, "PBE0": 9.698, "ωB97M-V": 10.35, "Hartree–Fock": 10.88, "MP2": 10.73, "CCSD(T)": 10.68, "ZBL": 8.835, "Kr–C": 7.725, "Molière": 10.18}, {"distance_Å": 1.6, "r²SCAN": 6.578, "LDA": 6.366, "PBE0": 7.009, "ωB97M-V": 7.686, "Hartree–Fock": 7.962, "MP2": 7.996, "CCSD(T)": 7.946, "ZBL": 6.519, "Kr–C": 5.528, "Molière": 7.162}, {"distance_Å": 1.8, "r²SCAN": 3.359, "LDA": 3.342, "PBE0": 3.799, "ωB97M-V": 4.543, "Hartree–Fock": 4.554, "MP2": 4.826, "CCSD(T)": 4.727, "ZBL": 3.663, "Kr–C": 2.873, "Molière": 3.587}, {"distance_Å": 2.0, "r²SCAN": 1.531, "LDA": 1.643, "PBE0": 1.976, "ωB97M-V": 2.757, "Hartree–Fock": 2.795, "MP2": 3.198, "CCSD(T)": 2.961, "ZBL": 2.136, "Kr–C": 1.516, "Molière": 1.819}, {"distance_Å": 2.2, "r²SCAN": 0.495, "LDA": 0.675, "PBE0": 0.921, "ωB97M-V": 1.698, "Hartree–Fock": 1.801, "MP2": 1.963, "CCSD(T)": 1.767, "ZBL": 1.286, "Kr–C": 0.809, "Molière": 0.931}, {"distance_Å": 2.4, "r²SCAN": -0.033, "LDA": 0.199, "PBE0": 0.381, "ωB97M-V": 1.144, "Hartree–Fock": 1.252, "MP2": 1.365, "CCSD(T)": 1.229, "ZBL": 0.795, "Kr–C": 0.435, "Molière": 0.481}, {"distance_Å": 2.6, "r²SCAN": -0.222, "LDA": 0.006, "PBE0": 0.18, "ωB97M-V": 0.818, "Hartree–Fock": 0.628, "MP2": 0.864, "CCSD(T)": 0.787, "ZBL": 0.502, "Kr–C": 0.236, "Molière": 0.25}], "closest_approach": {"about": "The turning point of a head-on collision with that energy in the centre-of-mass frame, by interpolating each method's energies.", "values": [{"energy_eV": 1, "distance_Å": {"r²SCAN": 2.087, "LDA": 2.118, "PBE0": 2.18, "ωB97M-V": 2.476, "Hartree–Fock": 2.478, "MP2": 2.54, "CCSD(T)": 2.497, "ZBL": 2.303, "Kr–C": 2.132, "Molière": 2.179}, "formulas'_errors_in_%_of_r²SCAN's_distance": {"ZBL": 10.4, "Kr–C": 2.2, "Molière": 4.4}, "of_the_methods_but_Hartree–Fock": {"spread_in_%_of_r²SCAN's_distance": 21.7, "against_ZBL": "they disagree on the sign"}}, {"energy_eV": 3, "distance_Å": {"r²SCAN": 1.831, "LDA": 1.832, "PBE0": 1.875, "ωB97M-V": 1.966, "Hartree–Fock": 1.97, "MP2": 2.028, "CCSD(T)": 1.995, "ZBL": 1.873, "Kr–C": 1.787, "Molière": 1.852}, "formulas'_errors_in_%_of_r²SCAN's_distance": {"ZBL": 2.3, "Kr–C": -2.4, "Molière": 1.1}, "of_the_methods_but_Hartree–Fock": {"spread_in_%_of_r²SCAN's_distance": 10.7, "against_ZBL": "they disagree on the sign"}}, {"energy_eV": 10, "distance_Å": {"r²SCAN": 1.479, "LDA": 1.468, "PBE0": 1.491, "ωB97M-V": 1.511, "Hartree–Fock": 1.526, "MP2": 1.523, "CCSD(T)": 1.521, "ZBL": 1.46, "Kr–C": 1.424, "Molière": 1.505}, "formulas'_errors_in_%_of_r²SCAN's_distance": {"ZBL": -1.3, "Kr–C": -3.7, "Molière": 1.7}, "of_the_methods_but_Hartree–Fock": {"spread_in_%_of_r²SCAN's_distance": 3.7, "against_ZBL": "all stop the atoms farther apart"}}, {"energy_eV": 30, "distance_Å": {"r²SCAN": 1.181, "LDA": 1.172, "PBE0": 1.185, "ωB97M-V": 1.191, "Hartree–Fock": 1.206, "MP2": 1.196, "CCSD(T)": 1.196, "ZBL": 1.133, "Kr–C": 1.115, "Molière": 1.201}, "formulas'_errors_in_%_of_r²SCAN's_distance": {"ZBL": -4.0, "Kr–C": -5.6, "Molière": 1.7}, "of_the_methods_but_Hartree–Fock": {"spread_in_%_of_r²SCAN's_distance": 2.0, "against_ZBL": "all stop the atoms farther apart"}}, {"energy_eV": 100, "distance_Å": {"r²SCAN": 0.855, "LDA": 0.85, "PBE0": 0.857, "ωB97M-V": 0.859, "Hartree–Fock": 0.869, "MP2": 0.861, "CCSD(T)": 0.862, "ZBL": 0.824, "Kr–C": 0.814, "Molière": 0.887}, "formulas'_errors_in_%_of_r²SCAN's_distance": {"ZBL": -3.6, "Kr–C": -4.7, "Molière": 3.8}, "of_the_methods_but_Hartree–Fock": {"spread_in_%_of_r²SCAN's_distance": 1.4, "against_ZBL": "all stop the atoms farther apart"}}, {"energy_eV": 300, "distance_Å": {"r²SCAN": 0.604, "LDA": 0.602, "PBE0": 0.605, "ωB97M-V": 0.605, "Hartree–Fock": 0.609, "MP2": 0.606, "CCSD(T)": 0.607, "ZBL": 0.588, "Kr–C": 0.583, "Molière": 0.627}, "formulas'_errors_in_%_of_r²SCAN's_distance": {"ZBL": -2.7, "Kr–C": -3.5, "Molière": 3.8}, "of_the_methods_but_Hartree–Fock": {"spread_in_%_of_r²SCAN's_distance": 0.8, "against_ZBL": "all stop the atoms farther apart"}}, {"energy_eV": 1000, "distance_Å": {"r²SCAN": 0.3843, "LDA": 0.3835, "PBE0": 0.3844, "ωB97M-V": 0.3846, "Hartree–Fock": 0.3858, "MP2": 0.3849, "CCSD(T)": 0.385, "ZBL": 0.3817, "Kr–C": 0.3786, "Molière": 0.3895}, "formulas'_errors_in_%_of_r²SCAN's_distance": {"ZBL": -0.7, "Kr–C": -1.5, "Molière": 1.4}, "of_the_methods_but_Hartree–Fock": {"spread_in_%_of_r²SCAN's_distance": 0.4, "against_ZBL": "all stop the atoms farther apart"}}, {"energy_eV": 3000, "distance_Å": {"r²SCAN": 0.2386, "LDA": 0.2383, "PBE0": 0.2386, "ωB97M-V": 0.2386, "Hartree–Fock": 0.239, "MP2": 0.2387, "CCSD(T)": 0.2388, "ZBL": 0.2394, "Kr–C": 0.2357, "Molière": 0.2333}, "formulas'_errors_in_%_of_r²SCAN's_distance": {"ZBL": 0.4, "Kr–C": -1.2, "Molière": -2.2}, "of_the_methods_but_Hartree–Fock": {"spread_in_%_of_r²SCAN's_distance": 0.2, "against_ZBL": "all stop the atoms closer together"}}]}, "momentum_transfer_cross_section": {"about": "The classical scattering integral of 1 − cos θ over the impact area, at that energy in the centre-of-mass frame, by our own quadrature. A calculated curve counts only where it's positive, so the pair's attraction is left out. The nuclear stopping is the energy that the moving atom loses to one at rest, integrated over the impact area, and so is that area times half its loss in a head-on collision. It's for the elements' mean masses, and leaves out electronic stopping.", "values": [{"energy_eV": 100, "area_Å²": {"r²SCAN": 2.87, "LDA": 2.84, "PBE0": 2.88, "ZBL": 2.62, "Kr–C": 2.56, "Molière": 3.02}, "formulas'_errors_in_%_of_r²SCAN's_area": {"ZBL": -8.9, "Kr–C": -11.0, "Molière": 5.1}, "nuclear_stopping": {"Be on Ba": {"energy_in_the_laboratory_eV": 107, "eV_Å²": {"r²SCAN": 35.4, "ZBL": 32.3}}, "Ba on Be": {"energy_in_the_laboratory_eV": 1624, "eV_Å²": {"r²SCAN": 539.0, "ZBL": 492.0}}}}, {"energy_eV": 300, "area_Å²": {"r²SCAN": 1.48, "LDA": 1.47, "PBE0": 1.48, "ZBL": 1.39, "Kr–C": 1.36, "Molière": 1.61}, "formulas'_errors_in_%_of_r²SCAN's_area": {"ZBL": -6.2, "Kr–C": -8.0, "Molière": 8.6}, "nuclear_stopping": {"Be on Ba": {"energy_in_the_laboratory_eV": 320, "eV_Å²": {"r²SCAN": 54.7, "ZBL": 51.3}}, "Ba on Be": {"energy_in_the_laboratory_eV": 4871, "eV_Å²": {"r²SCAN": 833.0, "ZBL": 782.0}}}}, {"energy_eV": 1000, "area_Å²": {"r²SCAN": 0.644, "LDA": 0.641, "PBE0": 0.645, "ZBL": 0.619, "Kr–C": 0.61, "Molière": 0.677}, "formulas'_errors_in_%_of_r²SCAN's_area": {"ZBL": -3.9, "Kr–C": -5.3, "Molière": 5.1}, "nuclear_stopping": {"Be on Ba": {"energy_in_the_laboratory_eV": 1066, "eV_Å²": {"r²SCAN": 79.4, "ZBL": 76.3}}, "Ba on Be": {"energy_in_the_laboratory_eV": 16238, "eV_Å²": {"r²SCAN": 1210.0, "ZBL": 1160.0}}}}, {"energy_eV": 3000, "area_Å²": {"r²SCAN": 0.262, "LDA": 0.261, "PBE0": 0.262, "ZBL": 0.262, "Kr–C": 0.256, "Molière": 0.262}, "formulas'_errors_in_%_of_r²SCAN's_area": {"ZBL": 0.0, "Kr–C": -2.2, "Molière": -0.2}, "nuclear_stopping": {"Be on Ba": {"energy_in_the_laboratory_eV": 3197, "eV_Å²": {"r²SCAN": 96.9, "ZBL": 96.9}}, "Ba on Be": {"energy_in_the_laboratory_eV": 48714, "eV_Å²": {"r²SCAN": 1480.0, "ZBL": 1480.0}}}}]}, "electronic_states": {"about": "In r²SCAN. The screening is the energy as a share of the bare nuclei's repulsion. The spin is the excess of electrons with one spin over those with the other, or 2S. Where S² is well over S(S + 1), the determinant mixes several spin states, and its spin needn't be the true ground state's. Other methods' spins are given where their lowest configuration's differs. A dipole is positive if the second atom's end is. The next configuration's energy is over the lowest's, and is given only where one that was run lies within 1 eV. It has to differ in its numbers of σ, π, δ or φ electrons, or of doubly filled orbitals.", "values": [{"distance_Å": 0.125, "screening": 0.393, "electrons": "25 σ, 27 π, 8 δ", "spin": 2, "S²": 2.05, "highest_filled_level_eV": -1.67, "dipole_D": 1.8, "starts_tried": 20}, {"distance_Å": 0.15, "screening": 0.345, "electrons": "25 σ, 27 π, 8 δ", "spin": 2, "S²": 2.01, "highest_filled_level_eV": -2.56, "dipole_D": 2.21, "spin_in_other_methods": {"MP2": 0}, "starts_tried": 17}, {"distance_Å": 0.2, "screening": 0.269, "electrons": "24 σ, 28 π, 8 δ", "spin": 0, "S²": 0.0, "highest_filled_level_eV": -1.21, "dipole_D": -4.57, "spin_in_other_methods": {"PBE0": 2, "ωB97M-V": 2, "Hartree–Fock": 2, "CCSD(T)": 2}, "next_configuration_eV": 0.15, "starts_tried": 16}, {"distance_Å": 0.25, "screening": 0.21, "electrons": "24 σ, 28 π, 8 δ", "spin": 0, "S²": 0.0, "highest_filled_level_eV": -1.45, "dipole_D": -4.31, "spin_in_other_methods": {"Hartree–Fock": 2}, "next_configuration_eV": 0.55, "starts_tried": 14}, {"distance_Å": 0.3, "screening": 0.167, "electrons": "25 σ, 27 π, 8 δ", "spin": 2, "S²": 2.0, "highest_filled_level_eV": -2.65, "dipole_D": 2.29, "spin_in_other_methods": {"LDA": 0, "MP2": 0}, "next_configuration_eV": 0.28, "starts_tried": 17}, {"distance_Å": 0.35, "screening": 0.135, "electrons": "25 σ, 27 π, 8 δ", "spin": 2, "S²": 2.01, "highest_filled_level_eV": -2.42, "dipole_D": 2.13, "starts_tried": 19}, {"distance_Å": 0.4, "screening": 0.113, "electrons": "25 σ, 27 π, 8 δ", "spin": 2, "S²": 2.15, "highest_filled_level_eV": -1.26, "dipole_D": 1.39, "next_configuration_eV": 0.06, "starts_tried": 19}, {"distance_Å": 0.45, "screening": 0.0947, "electrons": "26 σ, 26 π, 8 δ", "spin": 2, "S²": 2.16, "highest_filled_level_eV": -2.89, "dipole_D": 4.51, "next_configuration_eV": 0.43, "starts_tried": 16}, {"distance_Å": 0.5, "screening": 0.0799, "electrons": "26 σ, 26 π, 8 δ", "spin": 2, "S²": 2.49, "highest_filled_level_eV": -2.8, "dipole_D": 3.57, "spin_in_other_methods": {"Hartree–Fock": 4}, "next_configuration_eV": 0.03, "starts_tried": 20}, {"distance_Å": 0.6, "screening": 0.0569, "electrons": "26 σ, 26 π, 8 δ", "spin": 4, "S²": 6.0, "highest_filled_level_eV": -2.91, "dipole_D": 0.71, "spin_in_other_methods": {"LDA": 2}, "next_configuration_eV": 0.36, "starts_tried": 16}, {"distance_Å": 0.7, "screening": 0.0412, "electrons": "25 σ, 27 π, 8 δ", "spin": 2, "S²": 2.01, "highest_filled_level_eV": -2.59, "dipole_D": -0.45, "spin_in_other_methods": {"Hartree–Fock": 4}, "next_configuration_eV": 0.33, "starts_tried": 17}, {"distance_Å": 0.8, "screening": 0.0307, "electrons": "25 σ, 27 π, 8 δ", "spin": 2, "S²": 2.01, "highest_filled_level_eV": -2.74, "dipole_D": 0.84, "next_configuration_eV": 0.68, "starts_tried": 19}, {"distance_Å": 0.9, "screening": 0.0235, "electrons": "25 σ, 27 π, 8 δ", "spin": 2, "S²": 2.01, "highest_filled_level_eV": -2.72, "dipole_D": 1.69, "next_configuration_eV": 0.52, "starts_tried": 18}, {"distance_Å": 1.0, "screening": 0.0181, "electrons": "25 σ, 27 π, 8 δ", "spin": 2, "S²": 2.01, "highest_filled_level_eV": -2.65, "dipole_D": 2.33, "next_configuration_eV": 0.27, "starts_tried": 17}, {"distance_Å": 1.1, "screening": 0.0138, "electrons": "25 σ, 27 π, 8 δ", "spin": 2, "S²": 2.01, "highest_filled_level_eV": -2.58, "dipole_D": 3.0, "next_configuration_eV": 0.12, "starts_tried": 17}, {"distance_Å": 1.2, "screening": 0.0104, "electrons": "25 σ, 27 π, 8 δ", "spin": 2, "S²": 2.02, "highest_filled_level_eV": -2.54, "dipole_D": 3.68, "next_configuration_eV": 0.05, "starts_tried": 18}, {"distance_Å": 1.3, "screening": 0.00776, "electrons": "25 σ, 27 π, 8 δ", "spin": 2, "S²": 2.02, "highest_filled_level_eV": -2.51, "dipole_D": 4.31, "next_configuration_eV": 0.02, "starts_tried": 17}, {"distance_Å": 1.4, "screening": 0.00578, "electrons": "26 σ, 26 π, 8 δ", "spin": 2, "S²": 2.17, "highest_filled_level_eV": -3.19, "dipole_D": 6.09, "next_configuration_eV": 0.01, "starts_tried": 17}, {"distance_Å": 1.5, "screening": 0.00432, "electrons": "26 σ, 26 π, 8 δ", "spin": 2, "S²": 2.25, "highest_filled_level_eV": -3.18, "dipole_D": 5.89, "next_configuration_eV": 0.05, "starts_tried": 17}, {"distance_Å": 1.6, "screening": 0.00326, "electrons": "26 σ, 26 π, 8 δ", "spin": 2, "S²": 2.31, "highest_filled_level_eV": -3.17, "dipole_D": 5.61, "next_configuration_eV": 0.13, "starts_tried": 17}, {"distance_Å": 1.8, "screening": 0.00187, "electrons": "26 σ, 26 π, 8 δ", "spin": 2, "S²": 2.11, "highest_filled_level_eV": -3.12, "dipole_D": 6.56, "next_configuration_eV": 0.4, "starts_tried": 18}, {"distance_Å": 2.0, "screening": 0.000949, "electrons": "26 σ, 26 π, 8 δ", "spin": 2, "S²": 2.13, "highest_filled_level_eV": -3.2, "dipole_D": 6.94, "next_configuration_eV": 0.51, "starts_tried": 19}, {"distance_Å": 2.2, "screening": 0.000337, "electrons": "26 σ, 26 π, 8 δ", "spin": 2, "S²": 2.1, "highest_filled_level_eV": -2.95, "dipole_D": 7.26, "next_configuration_eV": 0.69, "starts_tried": 17}, {"distance_Å": 2.4, "screening": -2.43e-05, "electrons": "26 σ, 26 π, 8 δ", "spin": 2, "S²": 2.08, "highest_filled_level_eV": -2.62, "dipole_D": 7.64, "next_configuration_eV": 0.44, "starts_tried": 17}, {"distance_Å": 2.6, "screening": -0.000179, "electrons": "26 σ, 26 π, 8 δ", "spin": 2, "S²": 2.08, "highest_filled_level_eV": -2.42, "dipole_D": 8.06, "spin_in_other_methods": {"Hartree–Fock": 0}, "next_configuration_eV": 0.08, "starts_tried": 17}]}, "convergence_with_the_basis": [{"distance_Å": 0.25, "r²SCAN_eV": {"double_zeta": 2717.8, "triple_zeta": 2709.2, "quadruple_zeta": 2707.5}, "triple_over_quadruple_in_%": 0.1}, {"distance_Å": 0.6, "r²SCAN_eV": {"double_zeta": 309.5, "triple_zeta": 306.0, "quadruple_zeta": 305.6}, "triple_over_quadruple_in_%": 0.1}, {"distance_Å": 1.2, "r²SCAN_eV": {"double_zeta": 28.36, "triple_zeta": 27.97, "quadruple_zeta": 27.88}, "triple_over_quadruple_in_%": 0.3}, {"distance_Å": 1.8, "r²SCAN_eV": {"double_zeta": 3.494, "triple_zeta": 3.359, "quadruple_zeta": 3.351}, "triple_over_quadruple_in_%": 0.2}], "against_VASP": {"about": "How close VASP's PAW files can come. These are other runs than those above: r²SCAN without spin and with Fermi smearing of 0.3 eV, for the pair and its atoms, so that both codes treat spin and occupations alike. The values are free energies. VASP had its PBE-made files, a cubic box of 11 Å and the stated cutoff. Its error is against PySCF with all electrons, and includes those of its frozen cores, its overlapping spheres, its cutoff and its box, and that of PySCF's basis. The box's reached 3.5% in tests with Cs, at 3 eV. VASP's error is given as a percentage only where the all-electron repulsion is over 3 eV. A null is a run that didn't converge or finish, as VASP's may not where its spheres overlap far.", "values": [{"distance_Å": 0.7, "all_electrons_eV": 189.9, "VASP_eV": {"Be and Ba_sv at 400 eV": 154.0, "Be_sv and Ba_sv at 400 eV": 222.1, "Be_sv_GW and Ba_sv_GW at 900 eV": 199.8}, "error_in_%": {"Be and Ba_sv at 400 eV": -18.9, "Be_sv and Ba_sv at 400 eV": 17.0, "Be_sv_GW and Ba_sv_GW at 900 eV": 5.2}}, {"distance_Å": 0.8, "all_electrons_eV": 124.2, "VASP_eV": {"Be and Ba_sv at 400 eV": 113.9, "Be_sv and Ba_sv at 400 eV": 161.1, "Be_sv_GW and Ba_sv_GW at 900 eV": 131.3}, "error_in_%": {"Be and Ba_sv at 400 eV": -8.3, "Be_sv and Ba_sv at 400 eV": 29.8, "Be_sv_GW and Ba_sv_GW at 900 eV": 5.8}}, {"distance_Å": 0.9, "all_electrons_eV": 84.71, "VASP_eV": {"Be and Ba_sv at 400 eV": 83.69, "Be_sv and Ba_sv at 400 eV": 114.5, "Be_sv_GW and Ba_sv_GW at 900 eV": 87.78}, "error_in_%": {"Be and Ba_sv at 400 eV": -1.2, "Be_sv and Ba_sv at 400 eV": 35.2, "Be_sv_GW and Ba_sv_GW at 900 eV": 3.6}}, {"distance_Å": 1.0, "all_electrons_eV": 58.83, "VASP_eV": {"Be and Ba_sv at 400 eV": 60.4, "Be_sv and Ba_sv at 400 eV": 79.17, "Be_sv_GW and Ba_sv_GW at 900 eV": 59.9}, "error_in_%": {"Be and Ba_sv at 400 eV": 2.7, "Be_sv and Ba_sv at 400 eV": 34.6, "Be_sv_GW and Ba_sv_GW at 900 eV": 1.8}}, {"distance_Å": 1.1, "all_electrons_eV": 40.86, "VASP_eV": {"Be and Ba_sv at 400 eV": 42.82, "Be_sv and Ba_sv at 400 eV": 53.32, "Be_sv_GW and Ba_sv_GW at 900 eV": 41.26}, "error_in_%": {"Be and Ba_sv at 400 eV": 4.8, "Be_sv and Ba_sv at 400 eV": 30.5, "Be_sv_GW and Ba_sv_GW at 900 eV": 1.0}}, {"distance_Å": 1.2, "all_electrons_eV": 28.25, "VASP_eV": {"Be and Ba_sv at 400 eV": 30.01, "Be_sv and Ba_sv at 400 eV": 35.29, "Be_sv_GW and Ba_sv_GW at 900 eV": 28.45}, "error_in_%": {"Be and Ba_sv at 400 eV": 6.2, "Be_sv and Ba_sv at 400 eV": 24.9, "Be_sv_GW and Ba_sv_GW at 900 eV": 0.7}}, {"distance_Å": 1.3, "all_electrons_eV": 19.51, "VASP_eV": {"Be and Ba_sv at 400 eV": 20.96, "Be_sv and Ba_sv at 400 eV": 23.29, "Be_sv_GW and Ba_sv_GW at 900 eV": 19.67}, "error_in_%": {"Be and Ba_sv at 400 eV": 7.4, "Be_sv and Ba_sv at 400 eV": 19.4, "Be_sv_GW and Ba_sv_GW at 900 eV": 0.8}}, {"distance_Å": 1.4, "all_electrons_eV": 13.56, "VASP_eV": {"Be and Ba_sv at 400 eV": 14.7, "Be_sv and Ba_sv at 400 eV": 15.58, "Be_sv_GW and Ba_sv_GW at 900 eV": 13.71}, "error_in_%": {"Be and Ba_sv at 400 eV": 8.4, "Be_sv and Ba_sv at 400 eV": 14.9, "Be_sv_GW and Ba_sv_GW at 900 eV": 1.1}}, {"distance_Å": 1.5, "all_electrons_eV": 9.567, "VASP_eV": {"Be and Ba_sv at 400 eV": 10.44, "Be_sv and Ba_sv at 400 eV": 10.71, "Be_sv_GW and Ba_sv_GW at 900 eV": 9.7}, "error_in_%": {"Be and Ba_sv at 400 eV": 9.1, "Be_sv and Ba_sv at 400 eV": 11.9, "Be_sv_GW and Ba_sv_GW at 900 eV": 1.4}}, {"distance_Å": 1.6, "all_electrons_eV": 6.89, "VASP_eV": {"Be and Ba_sv at 400 eV": 7.544, "Be_sv and Ba_sv at 400 eV": 7.604, "Be_sv_GW and Ba_sv_GW at 900 eV": 7.003}, "error_in_%": {"Be and Ba_sv at 400 eV": 9.5, "Be_sv and Ba_sv at 400 eV": 10.4, "Be_sv_GW and Ba_sv_GW at 900 eV": 1.6}}, {"distance_Å": 1.8, "all_electrons_eV": 3.724, "VASP_eV": {"Be and Ba_sv at 400 eV": 4.083, "Be_sv and Ba_sv at 400 eV": 4.08, "Be_sv_GW and Ba_sv_GW at 900 eV": 3.814}, "error_in_%": {"Be and Ba_sv at 400 eV": 9.6, "Be_sv and Ba_sv at 400 eV": 9.6, "Be_sv_GW and Ba_sv_GW at 900 eV": 2.4}}]}, "notes_on_the_results": {"doubts": ["At 0.5, 1.3, 1.4, 1.5, 1.6, 1.8, 2 Å a coupled-cluster amplitude is over 0.25, so one determinant describes the pair poorly, and MP2 and CCSD(T) are less sure there."]}, "run_times": ["a free atom's levels in PySCF, in r²SCAN and then Hartree–Fock, to choose its frozen core, 2 runs (1 atoms): 2 to 6 s each on 16 vCPUs (AMD EPYC).", "all-electron runs of a free atom in PySCF: a search of its configurations in r²SCAN, and then LDA, PBE0, ωB97M-V, Hartree–Fock, MP2 and CCSD(T), 2 runs (1 atoms): 8 to 151 s each on 16 vCPUs (AMD EPYC).", "all-electron runs of the pair at each distance in PySCF: a search of its configurations in r²SCAN, and then LDA, PBE0, ωB97M-V, Hartree–Fock, MP2 and CCSD(T) (2 atoms): 3,251 s on 32 vCPUs (AMD EPYC).", "a search of the pair's configurations, in all-electron Hartree–Fock in PySCF (2 atoms): 1,394 s on 16 vCPUs (AMD EPYC).", "all-electron r²SCAN single points without spin in PySCF, of the pair and its atoms (2 atoms): 64 s on 16 vCPUs (AMD EPYC)."]}